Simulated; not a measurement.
{"formula": "C9H11AlN2", "space_group": "C2/m", "property": "refractive index and optical absorption", "method": {"name": "r²SCAN+rVV10 by independent particles, moved to HSE06's gap, without excitons, local fields, phonons or spin–orbit coupling", "program": "dft", "known_error": "In our tests on three crystals of molecules or rare-gas atoms the refractive index was 6 to 9% too high, partly because their relaxed cells are denser than the measured ones."}, "notes": ["Local fields, which are strong in a molecule or a molecular ion, would lower the index most along its bonds, and can halve the birefringence.", "The onsets rest on HSE06's gap, which is too narrow in such crystals, and leave out excitons, which lower a real edge and so take back much of that error, or reverse it. In our two tests, that gap lay 0.3 and 0.4 eV above the measured edge of absorption.", "Coordinates of k are in the reciprocal axes of the conventional cell.", "The remaining notes are on the crystal's structure and ground state.", "In a crystal of molecules, the gap in r²SCAN+rVV10 was typically 35 to 45% narrower than by G₀W₀ in our tests."], "structure": {"cell": {"a": 15.699, "b": 7.199, "c": 8.384, "beta": 111}, "sites": [["N", "4i", 0.0648, 0, 0.3849], ["N", "4i", 0.1131, 0, 0.5567], ["H", "4i", 0.0962, 0, 0.1615], ["H", "4i", 0.2754, 0, 0.854], ["H", "4i", 0.3049, 0, 0.2766], ["H", "4i", 0.4258, 0, 0.8249], ["H", "4i", 0.4415, 0, 0.5435], ["H", "8j", 0.0648, 0.2484, 0.9616], ["H", "8j", 0.074, 0.353, 0.7798], ["H", "8j", 0.1702, 0.2502, 0.9332], ["Al", "4i", 0.0659, 0, 0.738], ["C", "4i", 0.1219, 0, 0.2995], ["C", "4i", 0.2033, 0, 0.5779], ["C", "4i", 0.212, 0, 0.4153], ["C", "4i", 0.2806, 0, 0.7285], ["C", "4i", 0.2983, 0, 0.4009], ["C", "4i", 0.3646, 0, 0.7112], ["C", "4i", 0.3736, 0, 0.5494], ["C", "8j", 0.0966, 0.2338, 0.8654]], "relaxed_in": "r²SCAN+rVV10", "starting_structure": "a measured one from the Crystallography Open Database"}, "values": {"refractive_index_at_long_wavelengths": 1.76, "electronic_permittivity": 3.1, "refractive_index_at_589_nm": 1.81, "refractive_index_at_589_nm_by_polarisation": {"along b": 1.56, "along c": 1.87, "perpendicular to the bc plane": 1.99}, "birefringence_at_long_wavelengths": 0.372, "birefringence_at_589_nm": 0.429, "abbe_number": 19, "onset_of_direct_absorption_at_1_per_μm_eV": 3.95, "onset_above_band_gap_eV": 0.11, "onset_of_direct_absorption_at_10_per_μm_eV": 4.02, "direct_absorption_at_589_nm_per_μm": 0, "efficiency_of_an_ideal_solar_cell_0.5_μm_thick_by_direct_absorption_percent": 0.0}, "ground_state": {"method": "r²SCAN+rVV10", "program": "dft", "energy_above_hull_meV_per_atom": 221, "magnetic_order": "none"}, "notes_on_the_results": {"notes": ["Every transition is moved up by 0.78 eV, which makes the least direct gap 3.95 eV, as in HSE06. The band gap in HSE06 is 3.84 eV, and without phonons nothing is absorbed between the two.", "The transition across r²SCAN+rVV10's least direct gap, at the zone-boundary point k = (1, 0, −0.5), is weak: its Kane energy 2|p|²/m is 0.69 eV, as a mean over polarisations. The first transition at that point whose mean Kane energy is 1 eV or more lies 0.84 eV higher. But absorption is strong just above that gap, so the transition across the least direct gap doesn't describe the edge.", "Some polarisation reaches 1 per μm at 3.95 eV, and at 4.25 eV all of them do, a spread of 0.30 eV. The first polarisation lies at 32° from a and the last at 41° from a, 73° apart.", "Up to 11 eV, the mean ε₂, smoothed by 0.1 eV, has peaks of 3.0 at 5.0 eV, 3.0 at 5.4 eV, 2.0 at 6.4 eV and 1.7 at 8.1 eV."]}, "run_times": {"this_property": ["HSE06 single point with band energies (46 atoms, 15 k-points, bands at 5 k-points): 20 s on 16 vCPUs (AMD EPYC).", "r²SCAN+rVV10 single point with independent-particle optics (46 atoms, 48 k-points, 169 bands, k·p interpolation between the k-points): 32 s on 16 vCPUs (AMD EPYC).", "r²SCAN+rVV10 single point with independent-particle optics (46 atoms, 48 k-points, 1 k-point for the optics, 64 empty bands): 21 s on 16 vCPUs (AMD EPYC).", "Together these used 19 vCPU-minutes."]}}